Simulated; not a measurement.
{"formula": "CaAg2Au8", "space_group": "C2/m", "property": "plasma frequency and Fermi velocity", "method": {"name": "r²SCAN", "program": "The DFT code and BoltzTraP2 26.3.1", "known_error": "In our tests on 28 metals, its plasma frequencies missed the measured ones by 13% in the median and were mostly too high, most of all in the magnets Fe and FeSn, at 1.7 and 2.6 times the measured."}, "notes": ["BoltzTraP2 interpolated the bands from 2430 irreducible k-points. The sums over the Fermi surface are at 300 K, without spin–orbit coupling. The plasma frequency is Drude's, unscreened. All electrons are taken to have one mean free path λ, which isn't calculated. Correlations that make electrons heavier are left out."], "structure": {"cell": {"a": 15.175, "b": 4.129, "c": 6.621, "beta": 105.41}, "sites": [["Ca", "2a", 0, 0, 0], ["Ag", "4i", 0.2741, 0, 0.3671], ["Au", "4i", 0.0935, 0, 0.4545], ["Au", "4i", 0.1842, 0, 0.9139], ["Au", "4i", 0.36, 0, 0.812], ["Au", "4i", 0.451, 0, 0.2804]], "relaxed_in": "r²SCAN", "starting_structure": "a calculated one from the Alexandria database"}, "values": {"plasma_frequency_eV": 5.82, "rms_fermi_velocity_1e5_m_per_s": 9.68, "resistivity_times_mean_free_path_1e-16_ohm_m2": 14.6, "lowest_plasma_frequency_eV": 5.4, "highest_plasma_frequency_eV": 6.07, "resistivity_times_mean_free_path_along_best_axis_1e-16_ohm_m2": 13.3, "resistivity_times_mean_free_path_along_worst_axis_1e-16_ohm_m2": 16.9}, "ground_state": {"method": "r²SCAN", "program": "dft", "energy_above_hull_meV_per_atom": 38, "magnetic_order": "none"}, "notes_on_the_results": {"notes": ["The plasma frequency is 6.07 eV at 14° from [10−1], 5.97 along b and 5.40 at 30° from [101], with a root mean square of 5.82. On their own k-mesh, these sums have 0.25 states per eV and atom at the Fermi level.", "The resistivity times λ is 13.3 × 10⁻¹⁶ Ω m² at 14° from [10−1], 14.1 along b and 16.9 at 30° from [101], with a harmonic mean of 14.6."]}, "run_times": {"this_property": ["r²SCAN single point with band energies, 9 runs (11 atoms, 225 k-points): from 21 s (bands at 109 k-points) to 72 s (bands at 783 k-points) on 16 vCPUs (Intel Xeon), summing to 6.5 min.", "BoltzTraP2, band interpolation and Boltzmann transport, 4 runs (11 atoms): from 9 s (4 bands, 109 irreducible k-points) to 44 s (5 bands, 2,430 irreducible k-points) on 4 vCPUs (AMD EPYC), summing to 80 s.", "Together these used 1.8 vCPU-hours."]}}